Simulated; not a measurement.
{"conductor": "Au (fcc)", "boundary": "Σ15 (5-12)[11-2] symmetric tilt boundary", "disorientation_deg": 48.2, "series": ["The resistance of grain boundaries in Au (fcc): symmetric tilt about [11-2]", "The resistance of the Σ15 (5-12)[11-2] symmetric tilt boundary in cubic conductors"], "method": "Landauer transmission at zero bias between two semi-infinite perfect crystals, from plane-wave PAW DFT in our DFT code, in r²SCAN, PBEsol, LAK (the meta-GGA of Lebeda, Aschebrock and Kümmel) and PBEsol+SOC (with spin–orbit coupling), all on one structure. The junction's potential comes from a slab of 130 atoms, with about 15 Å or more of each crystal, k-points that span 38 Å or more, a Gaussian smearing of 0.1 eV and no search for lower electronic states. Each crystal's potential comes from a bulk run of its own. The plane waves fade out smoothly around 420 eV in r²SCAN, 330 eV in PBEsol, 570 eV in LAK and 330 eV in PBEsol+SOC. The conductance per area, G, is averaged over the electrons' energies at 300 K, with the atoms at rest, and is summed over 1,957 inequivalent k-points in r²SCAN, which the program refined. With G₁ and G₂ the perfect crystals' ballistic conductances, the specific resistance is 1/G − (1/G₁ + 1/G₂)/2, a formula that takes the arriving electrons' directions to be randomised. 1 fΩ m² is 10⁻¹⁵ Ω m². In r²SCAN, PBEsol, LAK and PBEsol+SOC we left out the program's second self-consistent run, at 300 K and on refined k-points.", "structure_found_by": "The clean boundary is flat, ordered and at 0 K. 1,257 trials on interatomic potentials, ranked by the learned potential PET-MAD, proposed its forms. r²SCAN relaxed the best in a periodic bicrystal, whose boundaries are about 13 Å apart, and this is the lowest that ended soundly, or the simplest that ties with it. It was then set between two perfect crystals at r²SCAN's lattice, which were held at the offset of that bicrystal's grains, and r²SCAN relaxed the 19 Å between them again, in a slab with about 7 Å or more of each.", "tests": "On 15 ordered grain boundaries in 11 conductors, 25 Å of each crystal in the slab changed the resistance by at most 0.5%. Relaxing a region about 10 Å thicker around each of those boundaries changed its resistance by at most 2%. As a second code, SIESTA with TBtrans repeated 200 of our smaller ordered boundaries in PBEsol, on the same structures and by the same formula. Of those, 95 had a guest, and 183 were drawn at random. It gave no result on 2 more. Our DFT code's whole resistance differed from SIESTA's by a median 1.3%, and by at most 20%.", "lab_check": "This method missed its lab check. As a share of what measured polycrystals show for each boundary crossed, which is itself uncertain by up to twofold, the median resistance of clean coincidence boundaries was about 90% in Al, 20% in Cu and 20% in Ni. Against less certain measurements it was about 50% in Au and 80% in Mo. Aluminium's coherent twin resisted 9 times as much as in its one measurement, in each of two programs. Earlier studies by this method missed too, as real boundaries in bulk metals resisted more than the calculated ones.", "results": {"r²SCAN": {"specific_resistance_fOhm_m2": 0.215, "conductance_per_fOhm_m2": 0.7436, "perfect_crystal's_ballistic_conductance_per_fOhm_m2": 0.885, "percent_of_channels_reflected": 16.0, "program's_estimate_of_the_k_sum's_error_in_the_conductance_percent": 0.2}, "PBEsol": {"specific_resistance_fOhm_m2": 0.229, "conductance_per_fOhm_m2": 0.736, "perfect_crystal's_ballistic_conductance_per_fOhm_m2": 0.885, "percent_of_channels_reflected": 16.8, "program's_estimate_of_the_k_sum's_error_in_the_conductance_percent": 0.3}, "LAK": {"specific_resistance_fOhm_m2": 0.202, "conductance_per_fOhm_m2": 0.7504, "perfect_crystal's_ballistic_conductance_per_fOhm_m2": 0.885, "percent_of_channels_reflected": 15.2, "program's_estimate_of_the_k_sum's_error_in_the_conductance_percent": 0.2}, "PBEsol+SOC": {"specific_resistance_fOhm_m2": 0.255, "conductance_per_fOhm_m2": 0.7217, "perfect_crystal's_ballistic_conductance_per_fOhm_m2": 0.884, "percent_of_channels_reflected": 18.4, "program's_estimate_of_the_k_sum's_error_in_the_conductance_percent": 0.4}}, "range_across_methods_as_percent_of_their_mean": 23.3, "resistivity_that_one_such_boundary_across_a_line_every_10_nm_would_add_uOhm_cm": {"r²SCAN": 2.15, "PBEsol": 2.29, "LAK": 2.02, "PBEsol+SOC": 2.55}, "copper_calculated_likewise": {"boundary": "Σ15 (5-12)[11-2] symmetric tilt boundary", "specific_resistance_fOhm_m2": {"r²SCAN": 0.128, "PBEsol": 0.127, "LAK": 0.132}, "this_boundary's_over_that": {"r²SCAN": 1.7, "PBEsol": 1.8, "LAK": 1.5}}, "the_boundary": {"about": "In r²SCAN, for the clean boundary in the periodic bicrystal. A bond joins atoms within 3.52 Å. An atom is disturbed if its neighbours lie, as a root mean square, over a tenth of the shortest bond from their places in either grain.", "lattice_constants_A": [4.124, 4.124, 4.124], "energy_J_m2": 0.417, "excess_volume_A3_per_A2": 0.31, "repeat's_area_A2": 46.6, "the_boundary's_plane_is": "a glide plane", "disturbed_atoms_per_nm2": 30.1, "net_bonds_missing_per_nm2": 12.9, "shortest_distances_A": {"bicrystal": {"Au–Au": 2.7}, "bulk": {"Au–Au": 2.92}}}, "its_electrons": {"method": "r²SCAN", "percent_reflected_at_0.15_eV_below_the_Fermi_level_at_it_and_0.15_eV_above": [15, 16, 17], "least_and_most_Bader_charge_e": {"between_the_crystals": {"Au": [-0.03, 0.02]}, "in_the_lower_crystal": {"Au": 0.0}}}, "structure": {"repeat_in_the_plane_A": [[5.0514, 0.0, 0.0], [0.0, 9.2226, 0.0]], "lower_crystal": {"fills_the_heights_below_A": 3.545, "vectors_A": [[-5.0514, 0.0, 0.0], [0.0, -9.2226, 0.0], [-0.8419, 2.7668, 0.3765]], "atoms_A": [["Au", 2.947, 5.534, 6.369]]}, "atoms_between_A": [["Au", 3.79, 4.617, 3.733], ["Au", 2.944, 7.381, 4.108], ["Au", 2.1, 0.921, 4.482], ["Au", 1.266, 3.69, 4.865], ["Au", 0.417, 6.462, 5.237], ["Au", 4.614, -0.005, 5.623], ["Au", 3.788, 2.766, 5.981], ["Au", 2.943, 5.558, 6.373], ["Au", 2.082, 8.303, 6.762], ["Au", 1.254, 1.818, 7.116], ["Au", 0.423, 4.628, 7.488], ["Au", 4.614, 7.395, 7.9], ["Au", 3.773, 0.886, 8.256], ["Au", 2.945, 3.693, 8.565], ["Au", 2.079, 6.508, 9.037], ["Au", 1.226, -0.003, 9.48], ["Au", 0.426, 2.729, 9.707], ["Au", 4.574, 5.566, 10.087], ["Au", 3.718, 8.371, 10.672], ["Au", 3.023, 1.868, 10.837], ["Au", 2.018, 4.528, 11.172], ["Au", 1.11, 7.408, 11.705], ["Au", 0.778, 1.006, 12.219], ["Au", 4.648, 3.736, 12.293], ["Au", 3.436, 6.285, 12.647], ["Au", 3.436, 1.674, 13.581], ["Au", 4.648, 8.347, 13.935], ["Au", 0.778, 5.617, 14.009], ["Au", 1.11, 2.797, 14.523], ["Au", 2.018, 9.14, 15.056], ["Au", 3.023, 6.48, 15.391], ["Au", 3.718, 3.76, 15.556], ["Au", 4.574, 0.954, 16.141], ["Au", 0.426, 7.34, 16.521], ["Au", 1.226, 4.608, 16.748], ["Au", 2.079, 1.896, 17.191], ["Au", 2.945, 8.304, 17.663], ["Au", 3.773, 5.498, 17.971], ["Au", 4.614, 2.784, 18.327], ["Au", 0.423, 0.016, 18.74], ["Au", 1.254, 6.429, 19.112], ["Au", 2.082, 3.691, 19.466], ["Au", 2.943, 0.947, 19.855], ["Au", 3.788, 7.378, 20.247], ["Au", 4.614, 4.606, 20.605], ["Au", 0.417, 1.85, 20.991], ["Au", 1.266, 8.302, 21.363], ["Au", 2.1, 5.532, 21.745], ["Au", 2.944, 2.77, 22.119], ["Au", 3.79, 0.006, 22.495]], "upper_crystal": {"fills_the_heights_above_A": 22.683, "vectors_A": [[5.0514, 0.0, 0.0], [0.0, 9.2226, 0.0], [0.8419, -2.7668, 0.3765]], "atoms_A": [["Au", 2.105, 3.689, 19.483]]}}, "run_times": ["r²SCAN relaxation between two leads, in our DFT code (88 atoms): 159 s on 32 vCPUs (AMD EPYC 9755).", "r²SCAN transmission in our DFT code (130 atoms): 7,847 s on 32 vCPUs (Intel Xeon).", "PBEsol transmission in our DFT code (130 atoms): 4,949 s on 32 vCPUs (AMD EPYC).", "LAK transmission in our DFT code (130 atoms): 5,959 s on 32 vCPUs (Intel Xeon).", "PBEsol+SOC transmission in our DFT code (130 atoms): 808 s on one H100."]}